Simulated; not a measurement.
{"formula": "As2Se3", "space_group": "P-3m1", "property": "one free layer's structure and bands, and the energy to peel it off the crystal", "method": {"name": "r²SCAN+rVV10, with HSE06 for the gap that is marked so", "program": "dft", "known_error": "In our tests its exfoliation energies lay within the wide scatter of measurements for three crystals and 35% under the one measurement for a fourth, the gaps of 11 monolayers were on average a fifth narrower than tunnelling spectra give on a substrate (which itself narrows them), and the ionisation energies of three dichalcogenides were within 0.15 eV of the usual values on a substrate, so that with the narrow gaps their affinities came out 0.4 to 0.6 eV too large, while wide-gap BN's ionisation energy was 1.5 eV too small. Those tests were all without HSE06."}, "notes": ["Here k is in the reciprocal vectors of the layer's cell.", "The layer's values leave out spin–orbit coupling.", "The shortest contact between the crystal's layers is Se–Se.", "The layer was relaxed with about 14 Å of vacuum between its images, keeping its symmetry, and wasn't tested for distortions or unstable vibrations. Its cell is converged to about 0.3% by its stress, with any steps made between relaxations in fixed cells.", "The space group and the ground state are the bulk crystal's, as are the sizes of the errors in the later notes, though their warnings about the method hold for the layer too."], "caution": "Some of these results are doubtful; see the notes after them.", "values": {"exfoliation_energy_meV_per_Å2": 19.9, "exfoliation_energy_meV_per_atom": 49, "exfoliation_energy_from_a_better_stacking_meV_per_Å2": 20.9, "layer_band_gap_eV": 0.9, "layer_gap_is_direct": false, "layer_least_direct_gap_eV": 1.11, "layer_valence_top_at": "a point near k = (0.17, 0.07)", "layer_conduction_bottom_at": "Γ", "layer_band_gap_hse06_eV": 1.16, "layer_ionisation_energy_eV": 5.49, "layer_electron_affinity_eV": 4.59, "layer_magnetic_order": "none", "layer_thickness_between_outermost_nuclei_Å": 6.42, "layer_strain_when_freed_percent": 0.0, "layer_spacing_in_the_crystal_Å": 9.51, "shortest_contact_between_layers_Å": 3.78}, "structure": {"free_layer": {"layer_group_in_its_standard_setting": "p-3m1", "cell": {"a": 3.764, "b": 3.764, "gamma": 120.0}, "columns": ["element", "x", "y", "height_Å"], "atoms": [["As", 0.3333, 0.6667, -1.756], ["As", 0.6667, 0.3333, 1.756], ["Se", 0.6667, 0.3333, -3.212], ["Se", 0.0, 0.0, 0.0], ["Se", 0.3333, 0.6667, 3.212]], "relaxed_in": "r²SCAN+rVV10"}, "bulk_crystal": {"cell": {"a": 3.764, "c": 9.514}, "sites": [["As", "2d", "1/3", "2/3", 0.1845], ["Se", "1a", 0, 0, 0], ["Se", "2d", "1/3", "2/3", 0.6623]], "relaxed_in": "r²SCAN+rVV10", "starting_structure": "a calculated one from the Alexandria database"}}, "ground_state": {"method": "r²SCAN+rVV10", "program": "dft", "energy_above_hull_meV_per_atom": 39, "magnetic_order": "none"}, "notes_on_the_results": {"notes": ["By an estimate from runs of rigid layers, the crystal would gain 1.0 meV/Å² by sliding its layers to another stacking.", "Where the edges lie is less sure than the gap, since other valleys may come close.", "In HSE06, by the DFT code, at the same positions and without spin–orbit coupling, the layer's gap is 1.16 eV, indirect by 0.24 eV. The crystal's gap in HSE06 is 0.89 eV.", "The remaining notes are on the crystal's structure and ground state.", "The crystal lies 39 meV per atom above another structure of this formula, a measured one (COD 9011471) in space group P2_1/c.", "At its size, the gap in r²SCAN+rVV10 is typically 20 to 40% too narrow, by our tests, and can be under half the real one."]}, "run_times": {"this_property": ["r²SCAN+rVV10 single point, 7 runs (5 atoms): from 5 s (64 k-points, cell with vacuum) to 15 s (256 k-points) on 4 vCPUs, summing to 67 s.", "r²SCAN+rVV10 relaxation in a fixed cell, 2 runs (5 atoms, 64 k-points, cell with vacuum, 4 steps): 12 to 17 s each on 4 vCPUs (Intel Xeon).", "r²SCAN+rVV10 single point with band energies, 3 runs (5 atoms, 64 k-points, cell with vacuum): from 7 s (bands at 25 k-points) to 17 s (bands at 61 k-points) on 4 vCPUs, summing to 32 s.", "HSE06 single point with band energies, 2 runs (5 atoms, bands at 5 k-points): 17 s (144 k-points) and 27 s (98 k-points, cell with vacuum) on 16 vCPUs (AMD EPYC).", "Together these used 20 vCPU-minutes."]}}